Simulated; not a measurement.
{"formula": "(NH4)2NaGaF6", "space_group": "Fm-3m", "property": "electronic permittivity and Born charges", "method": {"name": "HSE06 perturbation theory, with the ions held, on the structure from r²SCAN", "program": "dft", "known_error": "In our tests of HSE06 on 19 crystals without moments, the electronic permittivity was typically 2% from the measured one, and at worst 35% too low, but no tested crystal was molecular or hydrogen-bonded."}, "notes": ["The indices and the reflectance, at normal incidence, hold well below the gap and above the vibrations, and the polarisability is by Clausius and Mossotti's relation.", "Tensors have x along a and y in the plane of a and b, and a Born tensor is that of the atom at its site's listed position, with a row for each direction of the field.", "The remaining notes are on the crystal's structure and ground state.", "The gap in r²SCAN is typically 20 to 30% too narrow, by our tests."], "caution": "Some of these results are doubtful; see the notes after them.", "values": {"electronic_permittivity": 2.03, "refractive_index": 1.43, "principal_refractive_indices": [1.425, 1.425, 1.425], "birefringence": 0.0, "reflectance_below_the_gap": 0.031, "electronic_polarisability_Å3_per_formula_unit": 9.27, "electronic_permittivity_tensor": [[2.03, 0, 0], [0, 2.03, 0], [0, 0, 2.03]], "born_charges_e": [{"site": "Na", "mean": 1.15}, {"site": "Ga", "mean": 2.85}, {"site": "N", "mean": -0.5}, {"site": "H", "mean": 0.44, "tensor": [[0.44, 0.12, 0.12], [0.12, 0.44, 0.12], [0.12, 0.12, 0.44]]}, {"site": "F", "mean": -1.09, "tensor": [[-1.32, 0, 0], [0, -0.97, 0], [0, 0, -0.97]]}]}, "structure": {"cell": {"a": 8.467}, "sites": [["Na", "4a", 0, 0, 0], ["Ga", "4b", 0.5, 0.5, 0.5], ["N", "8c", 0.25, 0.25, 0.25], ["H", "32f", 0.3195, 0.3195, 0.3195], ["F", "24e", 0.2762, 0, 0]], "relaxed_in": "r²SCAN", "starting_structure": "a calculated one from the Materials Project"}, "ground_state": {"method": "r²SCAN", "program": "dft", "energy_above_hull_meV_per_atom": 0, "magnetic_order": "none"}, "notes_on_the_results": {"notes": ["The structure's stability wasn't tested in HSE06. In r²SCAN a vibration at Γ is imaginary, at 326i cm⁻¹."]}, "run_times": {"this_property": ["HSE06 single point (18 atoms, 16 k-points): 6 s on 16 vCPUs (AMD EPYC).", "HSE06 DFPT permittivity and Born charges with their ground state (18 atoms, 16 k-points, further k-points of its own for the field's response): 16 s on 16 vCPUs (AMD EPYC).", "Together these used 5.9 vCPU-minutes."]}}